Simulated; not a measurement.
{"formula": "LaAgOTe", "space_group": "P4/nmm", "property": "point defect", "of": {"defect": "V on La's site"}, "method": {"name": "r²SCAN supercell at one k-point, searched from several starting structures in PBEsol, relaxed in VASP, given its energies by single points in our DFT code, corrected for its size, and set against HSE06's band edges", "program": "VASP 6.6.1 for the supercells' structures, with our DFT code for their energies, our DFT code for the band edges and the permittivity, and pydefect 0.10.1 for the correction", "known_error": "Twenty-nine levels of Ti to Cu, nearly all in tetrahedral semiconductors, were 0.2 eV from measured ones on average, but both in gaps of over 3.5 eV were 0.8 too high; formation energies were 0.5 eV off for Schottky and Frenkel pairs, nearly all in halides, and a like calculation of neutral oxygen vacancies was 0.8 eV off. All those tests but the oxygen vacancies' had VASP's energies for the supercells, and not our DFT code's. The cells weren't relaxed again in our DFT code, which would usually change the energies only slightly. A capture's relaxation and emission peak are more sensitive to that."}, "notes": ["Charges from +3 to −2 were calculated, in a supercell of 48 atoms whose images lie 9.5 Å apart. There, at one mean-value k-point, away from Γ, VASP relaxed 28 defect structures with PBEsol, and then, with r²SCAN, the best at each charge that the defect held. A relaxation stops, often at its first step in the second functional, once it is predicted to gain under 4 meV more in the first or 8 meV in the second, and that gain is counted. One that runs out of steps may have up to 50 meV left. The size correction (after Kumagai and Oba) uses a static permittivity of 17 to 21 by axis.", "The remaining notes are on the crystal's structure and ground state.", "r²SCAN puts Cu's and Ag's filled d levels too high, so such a compound's gap is typically 0.6 to 1.1 eV too narrow, and can close.", "With spin–orbit coupling a gap in r²SCAN is usually too narrow, so it needn't be nearer the real one than the gap without."], "caution": "Some of these results are doubtful; see the notes after them.", "values": {"host_band_gap_eV": 2.4, "stable_charges": [0, -1, -2], "further_charges_may_be_stable": true, "transition_levels": [{"charges": "0/-1", "above_valence_band_eV": 0.96, "below_conduction_band_eV": 1.44}, {"charges": "-1/-2", "above_valence_band_eV": 2.07, "below_conduction_band_eV": 0.33}], "formation_energy_with_fermi_level_at_valence_band_top_eV": {"+2": 2.27, "0": 1.41, "-1": 2.36, "-2": 4.43}, "formation_energy_with_fermi_level_in_mid_gap_eV": 1.17, "growth_for_these_energies": {"favours_the_defect": "most", "chemical_potentials_from_elements_at_0_K_eV": {"V": -1.0, "La": -4.39}, "in_equilibrium_with": ["elemental Ag", "solid Ag₂Te from our own calculations", "solid V₂O₃ from the Materials Project", "solid VTe₂ (structure by analogy)"]}, "unpaired_electrons": {"0": 2, "-1": 3, "-2": 4}, "capture_of_a_carrier": {"charge_before": 0, "captures": "electron", "zero_phonon_line_eV": 1.44, "relaxation_energy_eV": 0.88, "mean_phonon_energy_meV": 41, "huang_rhys_factor": 21.4, "classical_barrier_to_nonradiative_capture_eV": 0.09, "emission_peak_if_radiative_eV": 0.56, "emission_width_at_300_K_eV": 0.55}}, "structure": {"origin_choice": 2, "cell": {"a": 4.236, "c": 9.983}, "sites": [["Ag", "2a", 0.75, 0.25, 0], ["La", "2c", 0.25, 0.25, 0.3838], ["O", "2b", 0.75, 0.25, 0.5], ["Te", "2c", 0.25, 0.25, 0.802]], "relaxed_in": "r²SCAN", "starting_structure": "a calculated one, made by putting other elements into a structure from the Materials Project or the Crystallography Open Database and relaxing it with the learned potential PET-OMat"}, "ground_state": {"method": "r²SCAN", "program": "our DFT code", "energy_above_hull_meV_per_atom": 0, "magnetic_order": "none"}, "notes_on_the_results": {"notes": ["Aligned by the mean electrostatic potential, HSE06's valence-band top lies 0.30 eV below r²SCAN's, and its conduction-band bottom 0.08 eV above r²SCAN's, whose gap is 2.01 eV with the supercell's settings. These values leave out spin–orbit coupling, which narrows the ground state's gap by 0.23 eV. Unless it is said below, a deep level stays put while those edges move, so its depth changes by that edge's shift.", "The formation energies and levels are from single points in our DFT code with r²SCAN, at the same k-point, on the structures that VASP relaxed: the perfect cell's and the defect's at charges of +2, 0, −1 and −2. The elements' energies are our DFT code's too, as the chemical potentials are. The structures, the spins, the orbitals that decide which states count and the relaxation that follows a capture are VASP's. So are r²SCAN's own gap and band edges above. Any other structure's energy is VASP's, plus the two codes' difference at the nearest of those charges.", "No positive state was found to be stable in the gap (though the crossing (+2/0) lies only 0.43 eV inside the valence band).", "At a charge of 0, with two unpaired electrons and 95% of the atoms' spin on one V, it has 4 O at 1.96 to 1.99 Å, where La had 4 O at 2.41 Å, and lies 0.9 Å off the site. At a charge of −1, with three unpaired electrons and 94% of the atoms' spin on one V, it has 4 O at 2.06 to 2.18 Å, where La had 4 O at 2.41 Å, and lies 0.8 Å off the site. At a charge of −2, with four unpaired electrons and 86% of the atoms' spin on one V, it has 4 O at 2.13 to 2.16 Å and 1 Te at 2.97 Å, where La had 4 O at 2.41 Å, and lies 1.1 Å off the site.", "At a charge of 0 the defect can capture an electron from the conduction-band bottom, which frees 1.44 eV. The atoms then move, by 2.3 amu^½ Å in mass-weighted distance, and give 0.88 eV to phonons, so the emission peaks at 0.56 eV. Of that relaxation, 0.18 eV is the correction for the cell's size, mostly for the ions' polarisation beyond it. The motion and its forces are only those within the cell. By the forces that set off that motion, the phonons' mean energy is 41 meV, and so the Huang–Rhys factor is 21. That makes the band 0.45 eV wide at half its height in the cold, and 0.55 eV at 300 K. The two states' parabolas cross 0.09 eV up, which is the classical barrier to capture without light. Any error in HSE06's gap passes into these energies. Stiff modes rule the phonons' mean energy, so the Huang–Rhys factor is a lower bound. This isn't the light of a transition within V's own d or f shells, which wasn't calculated. In our tests in GaN, this method's emission peaks were 0.15 to 0.9 eV too low.", "Where V has a partly filled d or f shell, its levels are less sure, since r²SCAN misplaces such a shell. At a charge of +2 a state with two unpaired electrons lay lowest in PBEsol, but had some of its charge in a band. So the one that was kept, with no unpaired electrons, may be an excited state, and that charge more stable than it seems. Much of the conduction-band bottom lies on La, whose 4f levels r²SCAN misplaces, so the defect's levels are less sure than usual.", "These further numbers aren't settled. A state at a charge of +1 isn't counted, since some of the charge is in a band. If it is counted, then by r²SCAN's own states, at +2, +1, 0, −1 and −2, (+1/0) lies 0.03 eV above the valence-band top. A carrier in a wide orbital is counted from its band edge there, and moves with it from r²SCAN to HSE06. The energy of so spread a hole depends on the cell. At its one k-point, the perfect crystal's highest filled level lies 0.13 eV below the valence-band top.", "O₂ is taken as no richer than at 1000 K and 1 bar, and all else is at 0 K. With the Fermi level less than 0.18 eV below the conduction-band bottom its energy is below zero, so it would form until it had pushed the Fermi level back.", "At a charge of +2, where it isn't stable, the last carriers may be the band's own, which only so small a cell holds near the defect. Only the nearest neighbours are listed, so longer bonds may be left out."]}, "run_times": {"this_property": ["Our DFT code, r²SCAN single point (8 atoms, 64 k-points): 4 s on 4 vCPUs (AMD EPYC).", "Our DFT code, HSE06 single point with band energies (8 atoms, 64 k-points, bands at 2 k-points): 66 s on 16 vCPUs (Intel Xeon).", "Our DFT code, r²SCAN single point with band energies (8 atoms, 147 k-points, bands at 4 k-points): 6 s on 4 vCPUs (AMD EPYC).", "Our DFT code, r²SCAN DFPT Γ-point phonons, permittivity and Born charges with their ground state (8 atoms, 100 k-points, further k-points of its own for the field's response): 32 s on 16 vCPUs (AMD EPYC).", "pydefect, finite-size charge corrections, 29 runs: 1 to 4 s each on 4 vCPUs, summing to 76 s.", "Our DFT code, r²SCAN single point, 5 runs (48 atoms, 1 k-point): from 89 s to 5.6 min (spin-polarised) on 4 vCPUs (Intel Xeon), summing to 16 min.", "Its runs, timed or not, include those on the perfect crystal, and any on an element, but not those behind its hull of competing phases."]}}